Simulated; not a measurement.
{"film": "amorphous In–Ga–Zn oxide (In:Ga:Zn = 3:1:2)", "defect": "two H in an oxygen vacancy", "method": "Plane-wave PAW DFT in VASP 6.6.1, with the potentials In_d, Ga_d_GW, Zn, O and H, at 450 eV, in a periodic amorphous cell of about 72 metal atoms, made self-consistent at the one k-point (¼, ¼, ¼). Each run begins with a rough one in PBEsol, which in a charged cell gives a BRMIX warning, as it starts from neutral atoms. Every run is a single point at a structure that r²SCAN relaxed in our DFT code, in a cell that a learned potential had quenched. A defect's structure is a minimum from a search about one site. It needn't be the lowest there, nor its charge the stable one. The cell has one defect for about 100 O, and a uniform background cancels any charge. Its O are matched to the perfect film's by the least movement, which also names any vacant site, and a distance from the defect is from the nearest of that site and its H. r²SCAN and LAK are meta-GGAs, and HSE06 is a screened hybrid. A shift is a core electron's binding energy, as XPS sees it, less its element's mean in the perfect cell. An initial-state shift has no hole, and is that of the depth of r²SCAN's 1s level, for the metals too. A shift with the hole comes from the cost in total energy of taking an electron from one atom's O 1s, In 3d, Ga 2p or Zn 2p shell and out of the cell, while the valence electrons relax, without spin, and the atoms and the other core electrons are held. That cost less the 1s level's depth is set against its mean over eight O, or two atoms of that metal, drawn at random from the perfect cell, and the difference is added to the initial-state shift. A defect's cell is aligned with the perfect one on the levels of the half of the atoms that lie furthest from the defect. The atoms described are any hydroxyl's O, the nearest metal to any H on metal and, where electrons are trapped, the nearby metal or pair of metals whose spheres gain most s electrons in r²SCAN. Beside an H, those must also match the metals that hold the electrons in our DFT code. If that leaves no O or no metal, the most changed one is added, which is that within 4 Å whose 1s level the defect moves most, up or down. In, Ga and Zn count as bonded to O within 2.65, 2.35 and 2.5 Å, and to H within 2.45, 2.2 and 2.25, and H to O within 1.3.", "film's_making": "The film is modelled by 7 cubic, periodic and stoichiometric cells of 168 atoms, with no surface and no hydrogen of their own. A learned potential cooled each from a melt, at 10 K/ps from 1,900 to 700 K, at no pressure. 1 more of this film's cells was dropped for beginning to crystallise. r²SCAN relaxed the cells to zero pressure, though a cube keeps a shear stress of about 1 GPa, and aged them: it put a vacancy (neutral, and +2) or a proton at each O, or a hydride beside each metal atom, relaxed, undid that and relaxed again, and kept any form that was over 0.04 eV lower with no O–O or metal–metal bond. A wider search can still find lower ones. A sputtered or ALD film isn't made so, and its structure may differ.", "known_errors": "An initial-state shift can have the wrong sign beside a defect: in our first 450 or so defects, r²SCAN's hole added 0.4 to 1.0 eV at a hydroxyl, and took 0.3 to 1.0 eV from a metal with trapped electrons, 0.2 ± 0.1 from a hydride's metal and 0.1 ± 0.2 from an O beside a vacancy. Beside a charged defect that was alone, with no free carriers, the shifts would be roughly 0.2 eV higher for each positive charge and lower for each negative one, which can be 100% of them, and that isn't added. The few drawn atoms leave the zero of the shifts with a hole unsure by about 0.04 eV, or 8% of a shift of 0.5 eV. In five defects' cells, a cutoff of 600 eV or four k-points moved r²SCAN's shifts by at most 0.01 eV, or 2% of their mean size. Between gases, such shifts were within about 5% of those of PySCF with all electrons, though each metal had only two or three gases. No larger cell was tried, and no second code has repeated a film.", "lab_check": "Against hydroxyls' measured O 1s shifts in eight crystalline hydroxides and oxyhydroxides, r²SCAN's were 14% (0.16 eV) off on average, mostly too small, which passes our bar of 25%. LAK's and HSE06's were 12% off. In amorphous InGaZnO₄, ZnGa₂O₄ and ZnAl₂O₄, seven separations of O 1s from a metal's line, less the same in that metal's own oxide, were 92% (0.23 eV) off in r²SCAN, which misses that bar, though the sources themselves scatter by 0.1 to 0.3 eV. The shifts of metal–metal bonds in GaSe and InSe had the right sign and were 33% too small, but are too few for a test. No shift at a vacancy or a hydride was checked.", "series": "XPS shifts: pairs of H in oxygen vacancies in amorphous In–Ga–Zn oxide (In:Ga:Zn = 3:1:2)", "cell": {"name": "cell 4, site 73", "atoms_with_no_defect": "In36 Ga12 Zn24 O96", "side_Å": 12.93, "film's_density_g/cm³": 6.19}, "charge": "+2", "hydrogen_is": "one H on metal and a hydroxyl", "metals_about_the_vacant_site_in_the_perfect_film": "In2GaZn", "atoms_within_4_Å_of_the_defect_or_described_below,_by_their_numbers_in_this_cell,_xyz_in_Å": "the vacant site: -0.31 -0.21 0.16; H 167: 0.00 0.00 0.00; H 168: 1.40 -2.20 0.14; O 141: 2.30 -1.78 0.27; O 161: 0.15 -3.20 -0.09; In 24: 1.79 0.36 0.23; In 3: -1.40 0.64 -1.34; Ga 45: -1.37 0.75 1.89; Ga 37: 1.21 -4.34 -1.12; O 155: -2.60 0.76 0.51; O 96: -0.72 -0.83 2.61; In 23: 3.55 -3.18 1.50; In 18: 3.55 -1.83 -1.54; O 131: -0.22 2.14 1.75; O 153: 0.06 2.39 -1.50; In 16: 0.31 -4.34 1.68; O 143: 2.16 -3.40 -2.35; Zn 49: -1.59 -2.67 -0.60; O 145: 1.80 -3.25 2.80; O 156: -2.43 -1.23 -1.55; O 164: 2.21 -5.00 0.32; O 87: -0.35 0.03 -2.99; O 76: 2.52 0.11 -1.75; Ga 47: 0.17 3.11 0.21; O 137: 2.12 0.15 2.31; O 88: 4.58 -3.16 -0.29; O 103: 2.11 2.47 0.79; O 148: -2.88 -2.56 0.95; Zn 57: -3.92 -1.05 0.06; In 33: 1.14 -1.17 3.72; In 6: 1.28 1.15 -3.39; Zn 67: -1.24 -1.56 -3.34; In 31: -2.28 -2.15 3.01; O 152: -2.75 2.17 -1.90", "about_this_form": ["The perfect film here is a lower form of the cell, to which the search for this defect led, though the drawn atoms are the first form's."], "atoms": [{"line": "O 1s of atom 141", "is": "a hydroxyl's O", "neighbours_(and_how_many_O_each_metal_has)": "In at 2.20 Å (6 O), In at 2.20 Å (4 O), In at 2.25 Å (6 O); H at 0.999 Å", "from_the_defect_Å": 1.0, "in_the_perfect_film": "In at 2.06 Å (5 O), In at 2.07 Å (6 O), In at 2.11 Å (6 O)", "moved_from_there_Å": 0.17, "initial-state_shift_in_r²SCAN_eV": 0.65, "of_which_the_change_from_the_perfect_film_eV": 1.52, "shift_with_the_hole_eV": {"r²SCAN": 1.23, "LAK": 1.36, "HSE06": 1.25}}, {"line": "In 3d of atom 24", "is": "the nearest metal to an H on metal", "neighbours": "O at 2.12, 2.12, 2.20 and 2.20 Å; H at 1.84 Å; nearest metal Ga at 3.19 Å", "from_the_defect_Å": 1.84, "in_the_perfect_film": "O at 2.06, 2.11, 2.13, 2.14 and 2.33 Å; nearest metal In at 3.17 Å", "moved_from_there_Å": 0.29, "initial-state_shift_in_r²SCAN_eV": 0.67, "of_which_the_change_from_the_perfect_film_eV": 0.61, "shift_with_the_hole_eV": {"r²SCAN": 0.5, "LAK": 0.53, "HSE06": 0.52}}], "other_atoms_within_4_Å": {"columns": "the atom (and its neighbours), its distance from the defect in Å, its initial-state shift in r²SCAN, and the change in that from the perfect film, in eV", "rows": ["O 161 (InGaZn) 1.62 0.64 0.69", "In 3 (5 O and 1 H, was 6 O) 2.04 -0.04 0.21", "Ga 45 (4 O, was 5 O) 2.25 0.36 0.24", "Ga 37 (4 O) 2.49 0.43 0.30", "O 155 (In2GaZn) 2.52 0.66 0.31", "O 96 (In2Ga) 2.56 0.52 0.30", "In 23 (6 O) 2.73 -0.32 0.33", "In 18 (6 O) 2.74 -0.07 0.37", "O 131 (InGa2) 2.77 0.34 0.29", "O 153 (In3Ga) 2.82 0.24 -0.01", "In 16 (5 O) 2.86 0.13 0.19", "O 143 (InGa2) 2.86 0.47 0.18", "Zn 49 (4 O) 2.88 0.54 0.48", "O 145 (In4) 2.89 0.44 0.10", "O 156 (InZn4) 2.91 -0.01 0.07", "O 164 (In2GaZn) 2.92 0.32 0.17", "O 87 (In2Zn) 3.01 -0.44 0.23", "O 76 (In3Zn) 3.07 0.12 0.24", "Ga 47 (5 O, was 4 O) 3.12 0.41 0.05", "O 137 (In4) 3.14 0.18 0.08", "O 88 (In3) 3.34 -0.43 0.28", "O 103 (In3Ga) 3.34 0.43 -0.03", "O 148 (In2Zn2) 3.58 0.38 0.00", "Zn 57 (5 O) 3.71 0.15 0.03", "In 33 (6 O) 3.74 0.16 0.16", "In 6 (6 O) 3.80 -0.11 0.11", "Zn 67 (4 O) 3.87 -0.21 0.28", "In 31 (5 O) 3.97 0.06 0.15", "O 152 (In3Zn) 3.98 0.21 0.07"]}, "initial-state_shifts_in_r²SCAN_of_the_cell's_94_O_other_than_a_hydroxyl's": {"mean_change_from_the_perfect_film_of_the_16_within_4_Å_eV": 0.19, "greatest_eV": {"here": 0.71, "at_the_same_sites_in_the_perfect_film": 0.62}, "number_over_+0.8_eV": {"here": 0, "at_the_same_sites_in_the_perfect_film": 0}}, "rough_addition_to_the_shifts_beside_the_defect_if_it_were_alone,_with_no_background_or_free_carriers,_as_a_point_charge_in_the_film's_calculated_static_permittivity_eV": 0.38, "mean_seconds_for_one_hole_on_16_vCPUs,_with_the_last_two_starting_from_r²SCAN's_orbitals": {"the start in PBEsol": 296, "r²SCAN": 464, "LAK": 634, "HSE06": 2962}, "run_times": ["r²SCAN ground state, with core levels and field gradients, in VASP, 2 runs (168 to 169 atoms): 584 to 618 s each on 16 vCPUs (Intel Xeon).", "single points with a core hole in r²SCAN, then LAK, then HSE06, in VASP, 2 runs (169 atoms): 3,953 to 4,759 s each on 16 vCPUs (AMD EPYC, Intel Xeon).", "LAK ground state, with core levels and field gradients, in VASP (169 atoms): 1,098 s on 16 vCPUs (AMD EPYC).", "HSE06 ground state, with core levels and field gradients, in VASP (169 atoms): 2,394 s on 16 vCPUs (AMD EPYC)."]}